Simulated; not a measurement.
{"formula": "NaNO2", "space_group": "Imm2", "property": "refractive index and optical absorption", "method": {"name": "r²SCAN by independent particles, moved to HSE06's gap, without excitons, local fields, phonons or spin–orbit coupling", "program": "dft", "known_error": "In our tests on 54 crystals with direct gaps over 1.2 eV, it missed the refractive index measured below the gap by 3% on average, while Abbe numbers were about a quarter too high, and absorption near the edge was often only half the measured."}, "notes": ["Local fields, which are strong in a molecule or a molecular ion, would lower the index most along its bonds, and can halve the birefringence.", "The nitrite ion also absorbs light near 3.5 eV, by an excitation within the ion, which a band gap leaves out (in water at 354 nm: Holliman et al., 2017, Sci. Rep. 7, 11105).", "Coordinates of k are in the reciprocal axes of the conventional cell.", "The remaining notes are on the crystal's structure and ground state.", "The gap in r²SCAN is typically 20 to 30% too narrow, by our tests."], "structure": {"cell": {"a": 3.489, "b": 5.388, "c": 5.515}, "sites": [["Na", "2a", 0, 0, 0], ["N", "2a", 0, 0, 0.464], ["O", "4d", 0, 0.196, 0.5876]], "relaxed_in": "r²SCAN", "starting_structure": "a measured one from the Crystallography Open Database"}, "values": {"refractive_index_at_long_wavelengths": 1.54, "electronic_permittivity": 2.36, "refractive_index_at_589_nm": 1.56, "refractive_index_at_589_nm_by_polarisation": {"along a": 1.37, "along b": 1.81, "along c": 1.46}, "birefringence_at_long_wavelengths": 0.413, "birefringence_at_589_nm": 0.445, "abbe_number": 35, "onset_of_direct_absorption_at_1_per_μm_eV": 4.58, "onset_above_band_gap_eV": 0.19, "onset_of_direct_absorption_at_10_per_μm_eV": 4.59, "direct_absorption_at_589_nm_per_μm": 0, "efficiency_of_an_ideal_solar_cell_0.5_μm_thick_by_direct_absorption_percent": 0.0}, "measured": ["The measured optical gap is 3.22 eV, at 77 K, from absorption spectra, taken here to be of the form with space group Imm2 (quoted by Ekuma et al., arXiv:1208.5710, 2012).", "The measured refractive index is 1.345, for light polarised along a, at room temperature, by minimum deviation, on a single crystal (Hirotsu et al., Journal of the Physical Society of Japan, 1968). In this crystal's measurements, a, b and c should be those of about 3.50, 5.38 and 5.52 Å. They haven't been renamed to suit the calculated cell, which may name its axes otherwise, as may the papers.", "The measured refractive index is 1.655, for light polarised along b, at room temperature, by minimum deviation, on a single crystal (Hirotsu et al., Journal of the Physical Society of Japan, 1968). In this crystal's measurements, a, b and c should be those of about 3.50, 5.38 and 5.52 Å. They haven't been renamed to suit the calculated cell, which may name its axes otherwise, as may the papers.", "The measured refractive index is 1.413, for light polarised along c, at room temperature, by minimum deviation, on a single crystal (Hirotsu et al., Journal of the Physical Society of Japan, 1968). In this crystal's measurements, a, b and c should be those of about 3.50, 5.38 and 5.52 Å. They haven't been renamed to suit the calculated cell, which may name its axes otherwise, as may the papers.", "A measured optical gap includes the effect of vibrations, which usually narrow it, by as much as 1 eV in the widest gaps. The exciton's binding lowers it too, and only some calculations include that. It can lie above a calculated one where the gap is indirect or forbidden, or where it is read from a Tauc plot, which depends on the kind of transition that is assumed.", "An index that is measured with visible or near-infrared light lies above its long-wavelength limit, and the more so the nearer the light is to the gap.", "Measured: refractive index 1.6555 (single crystal, at 588.9 nm, greatest principal value).", "Measured: refractive index 1.34 (orthorhombic, single crystal, least principal value).", "Measured: refractive index 1.4125 (single crystal, along c, minimum deviation).", "Measured: refractive index 1.344 (single crystal, least principal value, typical value).", "Measured: refractive index 1.344 (at 589 nm, least principal value).", "Measured: refractive index 1.411 (at 589 nm, middle principal value).", "Measured: refractive index 1.648 (orthorhombic, at 589 nm, greatest principal value)."], "ground_state": {"method": "r²SCAN", "program": "dft", "energy_above_hull_meV_per_atom": 29, "magnetic_order": "none"}, "notes_on_the_results": {"notes": ["Every transition is moved up by 1.56 eV, which makes the least direct gap 4.58 eV, as in HSE06. The band gap in HSE06 is 4.40 eV, and without phonons nothing is absorbed between the two.", "The transition across r²SCAN's least direct gap, at a point near k = (0.47, 0, 0.03), is weak: its Kane energy 2|p|²/m is 0.08 eV, as a mean over polarisations (0.04 along a, 0.00 along b and 0.20 along c). The first transition at that point whose mean Kane energy is 1 eV or more lies 2.18 eV higher. But absorption is strong just above that gap, so the transition across the least direct gap doesn't describe the edge.", "Up to 12 eV, the mean ε₂, smoothed, has peaks of 0.45 at 5.8 eV, 11 at 7.0 eV and 3.1 at 11.2 eV.", "The onsets share the error of HSE06's gap. In our tests on crystals other than halides to which it gave 4 to 6 eV, HSE06 missed 14 measured band gaps by 0.4 eV on average, nearly always too narrow, and 28 edges of absorption by as much, either way."]}, "run_times": {"this_property": ["HSE06 single point with band energies (4 atoms, 256 k-points, bands at 3 k-points): 11 s on 16 vCPUs (AMD EPYC).", "r²SCAN single point with independent-particle optics, 2 runs (4 atoms, 320 k-points): 6 s (1 k-point for the optics, 7 empty bands) and 22 s (13 empty bands) on 4 vCPUs (AMD EPYC).", "Together these used 4.8 vCPU-minutes."]}}